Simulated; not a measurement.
{"formula": "Sm3Si2O8Cl", "space_group": "Pnma", "property": "relaxed structure and formation energy", "method": {"name": "r²SCAN", "program": "our DFT code", "known_error": "On compounds of trivalent lanthanides with 4f in the core in our tests, it missed measured volumes by 1.5% and five formation enthalpies by 0.1 eV per atom on average. Its competing phases and elements may have used any of our builds. Put on one zero, their energies agreed within 0.13 meV per atom in nine of ten, but about one magnetic run in fifty ended in another state."}, "notes": ["A learned potential took the relaxation's first steps, and DFT finished it. No distortion of lower symmetry was looked for, except any that an order of spins or orbitals brings, so the crystal may be unstable against one.", "The hull is built from a list of measured and predicted phases of these elements, in the same method. Most of those were relaxed by a learned potential and then loosely by DFT, which in a few left the potential's cell as it was.", "A label such as Sm1 counts that element's sites, in the structure's order.", "Sm is calculated as trivalent, with its 4f electrons held in the core, so their moment and levels are left out. Its PAW file is pslibrary's, regenerated with an added f projector that was set by agreement with VASP.", "Holding 4f in the core leaves false steps in formation energy from one lanthanide to the next. In our tests against measurement, and relative to La₂O₃, the sesquioxides in plain r²SCAN are bound too weakly by 0.4 eV for each Pr, 0.25 for Nd and 0.1 for Sm, and too strongly by up to 0.1 for Tb to Er and 0.2 for Tm. Gd's and Lu's, with 4f in the valence, are 0.15 and 0.2 too weak on that scale. The steps are smaller in alloys. The energy above the hull mostly cancels these steps. A frozen 4f shell overstates the lanthanides' contraction. In our r²SCAN tests against measured cells, insulators' volumes were typically 2% too large with Pr or Nd and 1 to 2% too small with Dy to Tm, against 0.5% too large with Y, La or Lu. Sm's empty 4f level may really lie below the conduction band, and narrow the gap.", "The gap in r²SCAN is usually too narrow, unless a real 4f level lies inside it."], "structure": {"cell": {"a": 7.027, "b": 18.021, "c": 6.262}, "sites": [["Sm", "4c", 0.1998, 0.25, 0.117], ["Sm", "8d", 0.0185, 0.5912, 0.3735], ["Si", "8d", 0.0275, 0.5999, 0.8783], ["O", "8d", 0.0141, 0.5309, 0.7145], ["O", "8d", 0.039, 0.6745, 0.7232], ["O", "8d", 0.1591, 0.1184, 0.9712], ["O", "8d", 0.1989, 0.5953, 0.0491], ["Cl", "4c", 0.4484, 0.25, 0.7584]], "relaxed_in": "r²SCAN", "before_relaxation": {"source": "a measured one from the Crystallography Open Database", "space_group": "Pnma", "cell": {"a": 7.017, "b": 18.008, "c": 6.266}, "sites": [["Sm", "4c", 0.195, 0.25, 0.1185], ["Sm", "8d", 0.0234, 0.5911, 0.3743], ["Si", "8d", 0.0327, 0.5997, 0.8793], ["O", "8d", 0.0189, 0.5311, 0.7149], ["O", "8d", 0.044, 0.6742, 0.7249], ["O", "8d", 0.1539, 0.1183, 0.9706], ["O", "8d", 0.203, 0.5947, 0.0492], ["Cl", "4c", 0.4452, 0.25, 0.7614]]}}, "values": {"formation_energy_eV_per_atom": -3.484, "energy_above_hull_meV_per_atom": 0, "band_gap_eV": 5.0, "gap_is_direct": false, "least_direct_gap_eV": 5.1, "density_g_per_cm3": 5.62, "volume_Å3_per_atom": 14.16, "magnetic_order_without_4f_moments": "none", "dimensions_of_bonding": 3, "is_polar": false, "nearest_neighbours_Å": {"Si–O": 1.61, "Sm–O": 2.28, "Sm–Cl": 2.85}, "neighbours": {"Sm1": "6 O (4 at 2.38 and 2 at 2.56 Å) and 2 Cl at 2.85 and 2.94 Å", "Sm2": "7 O at 2.28 to 2.66 Å and 1 Cl at 2.96 Å", "Si": "4 O (2 at 1.61, 1 at 1.65 and 1 at 1.66 Å) [SiO₄ tetrahedron, angles 102 to 118°]", "O1 and O4": "1 Si at 1.61 Å and 2 Sm at 2.28 to 2.40 Å", "O2 and O3": "1 Si at 1.65 to 1.66 Å and 3 Sm at 2.38 to 2.66 Å", "Cl": "4 Sm (1 at 2.85, 1 at 2.94 and 2 at 2.96 Å)"}, "shortest_distances_of_other_pairs_Å": {"Sm–Si": 3.11, "Sm–Sm": 3.66, "Si–Si": 3.86}, "lowest_mixture_of_other_formulas": [{"formula": "Sm2Si2O7", "space_group": "P4_1", "share_of_atoms": 0.786, "formation_energy_eV_per_atom": -3.471}, {"formula": "SmOCl", "space_group": "P4/nmm", "share_of_atoms": 0.214, "formation_energy_eV_per_atom": -3.427, "structure_is_from": "the Materials Project"}], "energy_above_that_mixture_meV_per_atom": -23}, "measured": ["Measured at an unlisted temperature: a = 7.017 Å, b = 18.008 Å and c = 6.266 Å (Sieke and Schleid, Zeitschrift für anorganische und allgemeine Chemie 625, 377, 1999; COD 1521930). The relaxed volume is 0.1% larger. In the measured cell, the relaxed fractional coordinates put every atom within 0.04 Å of its measured place.", "Measured: volume 14.14 Å³/atom (diffraction)."], "notes_on_the_results": {"notes": ["Through its 6 O and 2 Cl, Sm1 shares faces with 2 Sm, edges with 4 Sm and 2 Si, and corners with 4 Sm and 2 Si. Through its 7 O and 1 Cl, Sm2 shares a face with 1 Sm, edges with 4 Sm and 2 Si, and corners with 2 Sm and 3 Si. Through its 4 O, Si shares edges with 3 Sm, and corners with 4 Sm.", "The formation energy is relative to rhombohedral Sm, diamond Si, O₂ molecules and Cl₂ molecules.", "Learned potentials relaxed some other structures of this formula and put them higher, and DFT didn't calculate them, so one may still be lower. The nearest are in space groups C2/c and Cc, and are estimated to lie about 20 and 20 meV per atom higher.", "The relaxed crystal is itself among the listed phases, one from the Materials Project, and the Materials Project or the COD lists a sample in its space group.", "No moments survive from a start with parallel spins.", "The band gap is indirect, from the zone-boundary point k = (0, 0.5, 0.5) to Γ. The least direct gap lies at the zone-boundary point k = (0, 0.5, 0.5). Here k is in the reciprocal axes of the conventional cell."]}, "run_times": {"relaxation_and_ground_state": ["The learned potential PET-OMat, first guess at the structure, which DFT may not use (56 atoms): 16 s on 4 vCPUs (AMD EPYC).", "Our DFT code, r²SCAN single point, 2 runs (56 atoms): 9 s (12 k-points, spin-polarised) and 19 s (50 k-points) on 16 vCPUs (AMD EPYC).", "Our DFT code, r²SCAN relaxation (56 atoms, 12 k-points, 5 steps): 22 s on 16 vCPUs (AMD EPYC).", "Our DFT code, r²SCAN single point with band energies, 2 runs (56 atoms, 12 k-points): 11 s (bands at 9 k-points) and 28 s (bands at 33 k-points) on 16 vCPUs (AMD EPYC).", "Together these used 25 vCPU-minutes."]}}